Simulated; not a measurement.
{"step": "SiH(CH3)2* → SiHCH3* + CH3*", "face": "Cu(111)", "about": "Part of a network of reactions for the thermal atomic layer deposition of Cu on itself. The slab was cut from the crystal at rev-vdW-DF2's lattice (a = 3.608 Å), and is 6.2 Å thick, with its lowest 50% of atoms held. In rev-vdW-DF2's tests of this slab with Cl, CO and an adatom, a finer k-mesh than the energies' moved an energy of adsorption by up to 0.02 eV (1.4%), a wider cell (where the site was the same) by 0.03 eV (2.2%), and more held layers by 0.04 eV (3.0%), where the percentages are of those energies' mean size.", "method": "Plane-wave PAW DFT in our DFT code. rev-vdW-DF2 made the structures and vibrations, from starts that learned potentials proposed, and r²SCAN+rVV10, optB88-vdW and RPBE are single points on those structures. optB88-vdW is close kin to rev-vdW-DF2, so their agreement shows little, and RPBE has no dispersion, so it binds large fragments too weakly. A star marks what is adsorbed. Each fragment is alone in its cell on a clean face, where a film that grows is crowded and rough. Energies are electronic, with no zero-point energy unless they say so. The slab is Cu64, with its lowest 32 atoms held, in a cell of 0.90 nm² by 22.5 Å, with a dipole correction. Its k-mesh is 2×2 shifted for structures and 4×4 shifted for energies, which are extrapolated from a Gaussian smearing of 0.2 eV. Each energy had a search for lower electronic states. rev-vdW-DF2's also tested for a magnet, and the other methods have spin only where it found one. Wavenumbers are with the slab held still, so by the reduced mass the stretch of a bond to one of its atoms is too low, by up to about half where that atom is much the lighter. Reactants and products are each at their lowest found, and apart, from runs that aren't among those timed here. Atoms count as bonded within 1.22 times the sum of their covalent radii plus 0.1 Å, and hollows of different stacking aren't told apart.", "search": "The learned potential PET-MAD began 18 scans and 40 guesses with the bonds half made, and refined the lowest, which it also tried at 24 other places. Another learned potential climbed from 32 copies of the lowest tops. DFT tried 2 of the lowest paths, and a lower one may exist. Moves between sites and conformers are taken to be faster than the step. One calculator jumped between all these structures, which is the likely cause of any warning on its trajectory's energy.", "known_errors": ["Against 15 barriers of small molecules on Ru, Rh, Ir and NiAl, derived from measurements (three are those of functionals that match molecular beams, one of them RPBE), the mean absolute error was 0.41 eV (46% of the mean size) in rev-vdW-DF2, 0.50 (55%) in r²SCAN+rVV10, 0.35 (39%) in optB88-vdW and 0.16 (18%) in RPBE. On average rev-vdW-DF2 put the 7 from the gas 0.56 eV (77%) too low, the 5 splittings on the surface 0.29 eV (31%) too low and the 3 recombinations 0.28 eV (22%) too high. In rev-vdW-DF2, 29 differences between them of over 0.2 eV (0.87 on average) were 58% off, and 86% had the right sign. So rev-vdW-DF2 missed our pass mark (0.2 eV and 25%, with differences under 50% off and 85% right in sign). RPBE met it. Trends between faces are barely tested. No measured case had a halogen, a precursor or a large ligand, or was on Mo or a silicide.", "A random 162 steps were searched again on PET-MAD alone, about three times as hard and from another seed. In rev-vdW-DF2 its top was over 0.1 eV lower (about 14% of a typical barrier) in 24, and that much higher in 11. Only 10 of the lower ones were converged saddles that lead to the products, and those were at most 0.5 eV lower.", "As a test of the program alone, VASP made r²SCAN+rVV10 single points on the same structures for 1099 steps of smaller fragments without spin. Its barriers differed from our DFT code's by a mean 0.004 eV (0.6% of their mean size), and by at most 0.03."], "outcome": "The top is a saddle that was converged on DFT's forces, with a negative curvature along its mode. DFT relaxations from its two sides gave the structures before and after it. Those could stop at 0.05 eV/Å, so either may be a shelf and no true minimum.", "top_above_the_reactants_eV": {"rev-vdW-DF2": 1.25, "r²SCAN+rVV10": 1.19, "optB88-vdW": 1.33, "RPBE": 1.44, "range": "0.25 eV, 19% of their mean size (0.14 eV without RPBE)"}, "reaction_energy_eV": {"rev-vdW-DF2": 0.88, "r²SCAN+rVV10": 0.72, "optB88-vdW": 0.99, "RPBE": 1.05, "range": "0.33 eV, 36% of their mean size (0.27 eV without RPBE)", "signs": "agree"}, "rates": {"about": "By transition-state theory, at kT/h over the highest in free energy of the top and the two sides, with no tunnelling, diffusion or count of equivalent paths. Where two fragments meet, a constant is per site, and is to be multiplied by both coverages. The adsorbate's atoms vibrate harmonically on a rigid slab, with imaginary modes and those under 50 cm⁻¹ raised to that, which understates the entropy of what is loosely bound.", "°C": [200, 300, 400], "forward": {"rev-vdW-DF2_zero_point_change_to_the_top_eV": -0.05, "rev-vdW-DF2_prefactor_over_the_top_at_300_°C_per_s": "2.0e+12", "log10_rate_constant_per_s": {"rev-vdW-DF2": [-0.5, 1.8, 3.4], "r²SCAN+rVV10": [0.2, 2.3, 3.8], "optB88-vdW": [-1.3, 1.1, 2.8], "RPBE": [-2.5, 0.2, 2.0], "range": [2.7, 2.1, 1.8], "range_without_RPBE": [1.5, 1.2, 1.0]}}, "backward": {"rev-vdW-DF2_zero_point_change_to_the_top_eV": 0.02, "rev-vdW-DF2_prefactor_over_the_top_at_300_°C_per_s": "2.5e+12", "log10_rate_constant_per_s": {"rev-vdW-DF2": [8.3, 9.0, 9.5], "r²SCAN+rVV10": [7.2, 8.1, 8.7], "optB88-vdW": [8.7, 9.3, 9.8], "RPBE": [8.1, 8.8, 9.3], "range": [1.5, 1.2, 1.1], "range_without_RPBE": [1.5, 1.2, 1.1]}}}, "in_rev-vdW-DF2": {"apart": {"SiH(CH3)2*": "Si to 2 Cu; H to 1 Cu", "CH3*": "C to 3 Cu", "SiHCH3*": "Si to 3 Cu; H to 1 Cu"}, "along_the_path": {"before": {"eV_against_the_top_on_the_structures_mesh": -1.23, "parting_C1–Si5_Å": 1.89, "bonded": "Si to 3 Cu; H to 1 Cu"}, "top": {"eV_against_the_top_on_the_structures_mesh": 0.0, "parting_C1–Si5_Å": 2.8, "bonded": "C to 1 Cu; Si to 3 Cu; H to 1 Cu"}, "after": {"eV_against_the_top_on_the_structures_mesh": -0.27, "parting_C1–Si5_Å": 4.09, "bonded": "C to 3 Cu; Si to 3 Cu; H to 1 Cu"}}, "at_the_top": {"bonds_to_the_slab_Å": {"C1–Cu(s)": [2.08], "Si5–Cu(s)": [2.22, 2.34, 2.36], "H6–Cu(s)": [1.77]}, "own_bonds_Å": {"Si5–H6": 1.6, "Si5–C7": 1.88}, "bader_charge_e": 0.0, "bader_charges_e": {"C1": -0.29, "Si5": 1.48, "C7": -0.71}, "work_function_eV": {"clean": 5.02, "with_it": 4.18}, "d_band_centre_of_the_bonded_atoms_when_clean_eV": -2.44, "largest_move_of_a_slab_atom_Å": 0.29, "wavenumbers_cm-1": "117i 79 100 109 129 176 190 237 268 350 474 622 648 686 722 731 1018 1164 1219 1363 1390 1399 1400 1593 2778 2946 2951 3021 3024 3036", "structure_Å": "C1 0.00 0.00 2.09; H2 -0.74 0.58 2.66; H3 0.93 -0.12 2.66; H4 -0.44 -1.02 2.02; Si5 0.72 2.69 1.76; H6 -0.82 3.14 1.84; C7 1.24 2.69 3.56; H8 1.33 3.73 3.89; H9 0.51 2.18 4.21; H10 2.22 2.20 3.66; Cu(s) 0.53 0.89 0.28; Cu(s) -0.84 3.24 0.07; Cu(s) 1.88 3.22 -0.06"}}, "run_times": ["a search for a fragment's poses with the learned potential PET-MAD (74 atoms): 561 s on 16 vCPUs (Intel Xeon).", "a search for a step's saddles with the learned potential PET-MAD (74 atoms): 1,275 s on 16 vCPUs (AMD EPYC).", "rev-vdW-DF2 search for a saddle and its ends in our DFT code, with the learned potential PET-MAD choosing the steps (74 atoms): 853 s on 16 vCPUs (AMD EPYC).", "rev-vdW-DF2 relaxation of a slab in our DFT code (64 atoms): 33 s on 16 vCPUs (AMD EPYC).", "rev-vdW-DF2 single point on a slab in our DFT code, with a search for lower electronic states, 3 runs (64 to 74 atoms): 61 to 613 s each on 16 vCPUs (AMD EPYC, Intel Xeon).", "r²SCAN+rVV10 single point on a slab in our DFT code, with a search for lower electronic states, 2 runs (64 to 74 atoms): 156 to 197 s each on 16 vCPUs (AMD EPYC).", "optB88-vdW single point on a slab in our DFT code, with a search for lower electronic states, 2 runs (64 to 74 atoms): 51 to 92 s each on 16 vCPUs (AMD EPYC).", "RPBE single point on a slab in our DFT code, with a search for lower electronic states, 2 runs (64 to 74 atoms): 42 to 88 s each on 16 vCPUs (AMD EPYC, Intel Xeon).", "searches for saddles and their ends with a learned potential, and not DFT (74 atoms): 19 s on one shared H100.", "rev-vdW-DF2 force constants of an adsorbate by finite differences in our DFT code, 2 runs (74 atoms): 485 to 536 s each on 16 vCPUs (AMD EPYC, Intel Xeon)."]}